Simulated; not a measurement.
{"formula": "Ca2RhPt3Ga4", "space_group": "P-4m2", "property": "relaxed structure and formation energy", "method": {"name": "r²SCAN", "program": "our DFT code", "known_error": "On alloys and other crystals with few anions or none in our tests, it missed measured formation enthalpies by 0.05 eV per atom and volumes by 1.5% on average. Its competing phases and elements may have used any of our builds. Put on one zero, their energies agreed within 0.13 meV per atom in nine of ten, but about one magnetic run in fifty ended in another state."}, "notes": ["A learned potential took the relaxation's first steps, and DFT finished it. No distortion of lower symmetry was looked for, except any that an order of spins or orbitals brings, so the crystal may be unstable against one.", "The values with spin–orbit coupling rest on a further run, with no atom moved. All the others leave it out. In our tests on six compounds, our DFT code and VASP differed by 0.01 eV per atom on average in the coupling's effect on the formation energy.", "The hull is built from a list of measured and predicted phases of these elements, in the same method. Most of those were relaxed by a learned potential and then loosely by DFT, which in a few left the potential's cell as it was.", "In our tests the cohesive energies of 22 transition metals missed by 0.4 eV per atom on average, and a compound carries its elements' errors in proportion.", "The states at the Fermi level are averaged over about 0.1 eV.", "A label such as Pt1 counts that element's sites, in the structure's order.", "The formation energy is relative to fcc Ca, fcc Rh, fcc Pt and α-Ga.", "Our list of phases has no other structure of this formula, so none was compared."], "structure": {"cell": {"a": 4.227, "c": 10.364}, "sites": [["Ca", "2g", 0, 0.5, 0.2431], ["Rh", "1a", 0, 0, 0], ["Pt", "1b", 0.5, 0.5, 0], ["Pt", "2g", 0, 0.5, 0.6347], ["Ga", "1c", 0.5, 0.5, 0.5], ["Ga", "1d", 0, 0, 0.5], ["Ga", "2g", 0, 0.5, 0.8739]], "relaxed_in": "r²SCAN", "before_relaxation": {"source": "a calculated one from the Alexandria database", "space_group": "P-4m2", "cell": {"a": 4.267, "c": 10.456}, "sites": [["Ca", "2g", 0, 0.5, 0.242], ["Rh", "1a", 0, 0, 0], ["Pt", "1b", 0.5, 0.5, 0], ["Pt", "2g", 0, 0.5, 0.6351], ["Ga", "1c", 0.5, 0.5, 0.5], ["Ga", "1d", 0, 0, 0.5], ["Ga", "2g", 0, 0.5, 0.8736]]}}, "values": {"formation_energy_eV_per_atom": -0.937, "energy_above_hull_meV_per_atom": 0, "cohesive_energy_eV_per_atom": 4.74, "band_gap_eV": 0.0, "states_at_fermi_level_per_eV_per_atom": 0.36, "unenhanced_sommerfeld_coefficient_mJ_per_K2_per_mol_of_atoms": 0.84, "density_g_per_cm3": 9.39, "volume_Å3_per_atom": 18.52, "magnetic_order": "none", "formation_energy_with_spin_orbit_eV_per_atom": -0.92, "band_gap_with_spin_orbit_eV": 0.0, "states_at_fermi_level_with_spin_orbit_per_eV_per_atom": 0.36, "dimensions_of_bonding": 3, "is_polar": false, "nearest_neighbours_Å": {"Pt–Ga": 2.48, "Rh–Ga": 2.48, "Ca–Ga": 3.23}, "neighbours": {"Ca": "8 Ga (4 at 3.23 and 4 at 3.40 Å), 6 Pt (4 at 3.25 and 2 at 3.29 Å) and 2 Rh at 3.29 Å", "Rh": "4 Ga at 2.48 Å, 4 Pt at 2.99 Å and 4 Ca at 3.29 Å [distorted cuboctahedron]", "Pt1": "4 Ga at 2.48 Å, 4 Rh at 2.99 Å and 4 Ca at 3.29 Å [distorted cuboctahedron]", "Pt2": "5 Ga (1 at 2.48 and 4 at 2.53 Å) and 4 Ca at 3.25 Å", "Ga1 and Ga2": "4 Pt at 2.53 Å, 4 Ga at 2.99 Å and 4 Ca at 3.40 Å [distorted cuboctahedron]", "Ga3": "3 Pt at 2.48 Å, 2 Rh at 2.48 Å and 4 Ca at 3.23 Å"}, "lowest_mixture_of_other_formulas": [{"formula": "CaPt2Ga2", "space_group": "P4/nmm", "share_of_atoms": 0.5, "formation_energy_eV_per_atom": -0.955, "structure_is_from": "OQMD"}, {"formula": "CaPtGa", "space_group": "Pnma", "share_of_atoms": 0.3, "formation_energy_eV_per_atom": -0.989, "structure_is_from": "the Materials Project"}, {"formula": "RhGa", "space_group": "Pm-3m", "share_of_atoms": 0.2, "formation_energy_eV_per_atom": -0.727, "structure_is_from": "the Materials Project"}], "energy_above_that_mixture_meV_per_atom": -18}, "notes_on_the_results": {"notes": ["The relaxed crystal is itself among the listed phases, one from Alexandria.", "No lower state came from starting with parallel spins."]}, "run_times": {"relaxation_and_ground_state": ["The learned potential PET-MAD, first guess at the structure, which DFT may not use (10 atoms): 18 s on 4 vCPUs (AMD EPYC).", "Our DFT code, r²SCAN single point, 5 runs (10 atoms): from 12 s (196 k-points, light settings) to 24 s (486 k-points) on 4 vCPUs (AMD EPYC), summing to 88 s.", "Our DFT code, r²SCAN relaxation (10 atoms, 196 k-points, 5 steps): 21 s on 4 vCPUs (AMD EPYC).", "Our DFT code, r²SCAN relaxation (10 atoms, 486 k-points, 4 steps): 15 s on 16 vCPUs (AMD EPYC).", "Our DFT code, r²SCAN single point with band energies (10 atoms, 256 k-points, bands at 126 k-points): 15 s on 16 vCPUs (AMD EPYC).", "Our DFT code, r²SCAN single point with density of states (10 atoms, 147 k-points, 1,176-point k-mesh for the density of states): 29 s on 4 vCPUs (AMD EPYC).", "Our DFT code, r²SCAN+SOC single point with density of states (10 atoms, 147 k-points, 1,176-point k-mesh for the density of states): 40 s on 16 vCPUs (AMD EPYC).", "Together these used 29 vCPU-minutes."]}}